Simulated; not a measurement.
{"formula": "Cd3ZnSe4", "space_group": "P-43m", "property": "point defect", "of": {"defect": "Li on Zn's site"}, "method": {"name": "r²SCAN+rVV10 supercell at one k-point, searched from several starting structures in PBEsol, corrected for its size, and set against HSE06's band edges", "program": "VASP 6.6.1, with our DFT code for the band edges and the permittivity, and pydefect 0.10.1 for the correction", "known_error": "Twenty-four acceptors' levels were 0.26 eV from measured ones on average, and mostly too deep; formation energies were 0.5 eV off for Schottky and Frenkel pairs, nearly all in halides, and a like calculation of neutral oxygen vacancies was 0.8 eV off."}, "notes": ["Charges from +1 to −1 were calculated, in a supercell of 48 atoms whose images lie 10.4 Å apart. There, at one mean-value k-point, away from Γ, VASP relaxed seven defect structures with PBEsol, and then, with r²SCAN+rVV10, the best at each charge that the defect held. A relaxation stops, often at its first step in the second functional, once it is predicted to gain under 4 meV more in the first or 8 meV in the second, and that gain is counted. One that runs out of steps may have up to 50 meV left. The size correction (after Kumagai and Oba) uses a static permittivity of 9.8.", "Only the nearest neighbours are listed, so longer bonds may be left out.", "The remaining notes are on the crystal's structure and ground state.", "The gap in r²SCAN+rVV10 is typically 20 to 30% too narrow, by our tests."], "values": {"host_band_gap_eV": 1.7, "stable_charges": [0, -1], "transition_levels": [{"charges": "0/-1", "above_valence_band_eV": 0.11, "below_conduction_band_eV": 1.59, "kind": "shallow acceptor"}], "formation_energy_with_fermi_level_at_valence_band_top_eV": {"+1": 1.35, "0": 1.03, "-1": 1.14}, "formation_energy_with_fermi_level_in_mid_gap_eV": 0.3, "growth_for_these_energies": {"favours_the_defect": "most", "chemical_potentials_from_elements_at_0_K_eV": {"Li": -2.13, "Zn": -1.66}, "in_equilibrium_with": ["the phases into which the crystal would decompose, in its place", "elemental Se", "solid CdSe from the Materials Project", "solid Li₂Se from the Materials Project"]}}, "structure": {"cell": {"a": 5.984}, "sites": [["Cd", "3c", 0, 0.5, 0.5], ["Zn", "1a", 0, 0, 0], ["Se", "4e", 0.2376, 0.2376, 0.2376]], "relaxed_in": "r²SCAN+rVV10", "starting_structure": "a calculated one from the Materials Project"}, "ground_state": {"method": "r²SCAN+rVV10", "program": "our DFT code", "energy_above_hull_meV_per_atom": 9, "magnetic_order": "none"}, "notes_on_the_results": {"notes": ["Aligned by the mean electrostatic potential, HSE06's valence-band top lies 0.28 eV below r²SCAN+rVV10's, and its conduction-band bottom 0.25 eV above r²SCAN+rVV10's, whose gap is 1.16 eV with the supercell's settings. Unless it is said below, a deep level stays put while those edges move, so its depth changes by that edge's shift.", "The level (0/−1) is shallow: no deeper state of its hole was found by a search that began in PBEsol, and a hydrogen-like model with a calculated band mass of 0.77 free-electron masses binds it by roughly 0.11 eV. No positive state was found to be stable in the gap (though the crossing (+1/−1) lies only 0.11 eV inside the valence band).", "At a charge of −1, it has 4 Se at 2.51 Å, where Zn had 4 Se at 2.46 Å.", "At a charge of +1 it or the atoms near it can rearrange, but the best such structure that was found misses being stable by 0.32 eV where it comes nearest: it has 4 Se at 2.39 to 2.54 Å, where Zn had 4 Se at 2.46 Å, and lies 0.6 Å off the site, and 2 Se atoms have moved 0.8 Å off their sites.", "These energies put the crystal 9 meV per atom above its competing phases of other formulas, which is within the functional's error, so it is taken as level with them, which narrows the chemical potentials' range or fixes them.", "With the Fermi level less than 0.55 eV below the conduction-band bottom its energy is below zero, so it would form until it had pushed the Fermi level back."]}, "run_times": {"this_property": ["Our DFT code, r²SCAN single point, 2 runs (8 atoms): 8 s (54 k-points) and 8 s (256 k-points) on 4 vCPUs (AMD EPYC).", "Our DFT code, r²SCAN single point with band energies, 3 runs (8 atoms): from 5 s (5×5×5 k-mesh, bands at 4 k-points) to 9 s (54 k-points, bands at 19 k-points) on 4 vCPUs (AMD EPYC), summing to 21 s.", "Our DFT code, HSE06 single point (8 atoms, 5×5×5 k-mesh): 32 s on 16 vCPUs (AMD EPYC).", "Our DFT code, r²SCAN DFPT Γ-point phonons, permittivity and Born charges with their ground state (8 atoms, 108 k-points, 500-point k-mesh for the density and further k-points of its own for the field's response): 44 s on 16 vCPUs (AMD EPYC).", "pydefect, finite-size charge corrections, 12 runs: 2 to 4 s each on 4 vCPUs (AMD EPYC), summing to 33 s.", "Its runs, timed or not, include those on the perfect crystal, and any on an element, but not those behind its hull of competing phases."]}}